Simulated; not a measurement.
{"formula": "YNiAl3", "space_group": "Pnma", "property": "electron–phonon coupling and superconductivity", "method": {"name": "Harmonic phonons and their coupling to the electrons by linear response in r²SCAN, without spin–orbit coupling, and then the isotropic Eliashberg equations, with an assumed μ* of 0.13, the conventional value (arXiv:cond-mat/9604124), which we take at the phonons' root mean square energy", "program": "dft", "known_error": "In our tests on 39 superconductors it gave 0.3 to 5.5 times the measured transition temperature, and typically 1.3 times, on 20 its λ was typically 1.5 times the value inferred from experiment, and a few metals that hardly superconduct, or don't, got transitions of up to 12 K."}, "notes": ["The mesh of phonons stands for a supercell 11 Å wide. The electrons' smearing of 0.4 eV, with which the phonons were calculated, can hide a weak charge-density wave. For the sums over the Fermi surface, the phonons and their coupling were interpolated onto a much denser mesh.", "A transition temperature of zero means that none was found down to 0.1 K."], "caution": "Some of these results are doubtful; see the notes after them.", "structure": {"cell": {"a": 8.12, "b": 4.029, "c": 10.602}, "sites": [["Y", "4c", 0.186, 0.25, 0.0082], ["Ni", "4c", 0.1068, 0.25, 0.3572], ["Al", "4c", 0.0544, 0.25, 0.5833], ["Al", "4c", 0.3565, 0.25, 0.7228], ["Al", "4c", 0.3847, 0.25, 0.2835]], "relaxed_in": "r²SCAN", "starting_structure": "a calculated one from the Materials Project"}, "values": {"electron_phonon_coupling_lambda": 0.26, "lambda_by_the_element_that_moves": {"Y": 0.08, "Ni": 0.06, "Al": 0.12}, "three_lowest_branches_share_of_lambda_percent": 9, "most_strongly_coupled_share_of_the_zone_that_gives_half_of_lambda_percent": 44, "superconducting_temperature_K": 0.0, "superconducting_temperature_at_other_mu_star_K": {"0.10": 0, "0.16": 0}, "superconducting_temperature_anisotropic_K": 0.0, "sommerfeld_coefficient_with_phonon_enhancement_mJ_per_K2_per_mol_of_formula_units": 5.3, "states_of_both_spins_at_fermi_level_per_eV_per_atom": 0.36, "plasma_energy_eV": 3.6, "root_mean_square_fermi_speed_1e6_m_per_s": 0.5, "coupling_weighted_logarithmic_mean_phonon_energy_meV": 21, "coupling_weighted_root_mean_square_phonon_energy_meV": 24, "lambda_times_mean_square_phonon_energy_meV2": 160, "phonon_energy_below_which_half_of_lambda_lies_meV": 22, "highest_phonon_energy_meV": 49}, "ground_state": {"method": "r²SCAN", "program": "dft", "energy_above_hull_meV_per_atom": 0, "magnetic_order": "none"}, "notes_on_the_results": {"notes": ["With an eighth of the points on the mesh for the Fermi surface, λ comes out within 1%. The full mesh's density of states is within 3% of the converged one. The phonons' own mesh wasn't refined. At q = (0, 0, 0.5), q = (0, 0.5, 0.5), q = (0.5, 0, 0), q = (0.5, 0, 0.5), q = (0.5, 0.5, 0) and q = (0.5, 0.5, 0.5) in the reciprocal axes of the cell that is given, where a distortion would double the primitive cell, the phonons are merely interpolated, so an instability there could be missed."]}, "run_times": {"this_property": ["r²SCAN single point (20 atoms, 36 k-points): 11 s on 4 vCPUs (AMD EPYC).", "r²SCAN single point (20 atoms, 264 k-points): 9 s on 16 vCPUs (AMD EPYC).", "r²SCAN relaxation (20 atoms, 120 k-points, 2 steps): 10 s on 16 vCPUs (AMD EPYC).", "r²SCAN DFPT electron–phonon coupling with its ground state, Boltzmann resistivity and Eliashberg equations (20 atoms, 108 k-points, 4-point q-mesh, 2,048-point fine k- and q-mesh): 2.4 h on 60 vCPUs (Intel Xeon).", "Together these used 142 vCPU-hours."]}}